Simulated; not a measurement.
{"formula": "Ag2CdSiTe3S", "space_group": "Cm", "property": "Seebeck coefficient against doping and temperature", "of": {"carriers": "holes"}, "method": {"name": "Boltzmann equation at a constant relaxation time, on r²SCAN's bands with spin–orbit coupling and without rVV10", "program": "The DFT code and BoltzTraP2 26.3.1", "known_error": "In our tests on 18 doped crystals with gaps under 1 eV in r²SCAN, it missed 76 measured coefficients by 24 μV/K in the median, and nine in ten by under 100."}, "notes": ["BoltzTraP2 interpolated the bands from 318 k-points that symmetry leaves distinct, and misses further points near the edges by about 1 meV.", "Each mass is that of one parabolic band with as many holes and the same conductivity or Seebeck coefficient. Those are of the holes alone, and count the undoped crystal's own among them.", "The values without an axis are for grains of all orientations side by side. In so low a symmetry the axes are the conductivity's principal ones, which are found anew at each doping and temperature.", "While one sign of carrier conducts, the coefficient depends on how the relaxation time changes with energy, and not on its length. The second set of values has scattering in proportion to the density of states, which in doped crystals missed measurements by more, nearly always falling short, and sometimes had the wrong sign.", "Doping only moves the Fermi level in the static crystal's bands, which is crude at 10²¹ per cm³. Phonon drag and polarons are left out, and whether the crystal can be so doped or so heated isn't calculated.", "The remaining notes are on the crystal's structure and ground state.", "r²SCAN+rVV10 puts Cu's and Ag's filled d levels too high, so such a compound's gap is typically 0.6 to 1.1 eV too narrow, and can close."], "caution": "Some of these results are doubtful; see the notes after them.", "structure": {"cell": {"a": 8.512, "b": 8.705, "c": 7.389, "beta": 124}, "sites": [["Ag", "4b", 0, 0.221, 0], ["Cd", "2a", 0.5042, 0, 0.465], ["Si", "2a", 0.0198, 0, 0.4628], ["Te", "2a", 0.6597, 0, 0.2077], ["Te", "4b", 0.1175, 0.2275, 0.7153], ["S", "2a", 0.1288, 0, 0.2621]], "relaxed_in": "r²SCAN+rVV10", "starting_structure": "a calculated one from the Open Quantum Materials Database"}, "values": {"net_doping_per_cm3": [1e+18, 1e+19, 1e+20, 1e+21], "seebeck_coefficient_microvolt_per_K": {"300 K": [467, 278, 131, 53], "600 K": [600, 407, 227, 92], "900 K": [202, 468, 286, 122]}, "seebeck_coefficient_with_scattering_by_density_of_states_microvolt_per_K": {"300 K": [374, 187, 52, 20], "600 K": [456, 296, 123, 39], "900 K": [-381, 244, 184, 60]}, "seebeck_coefficient_by_axis_microvolt_per_K": {"best conducting": {"300 K": [473, 283, 134, 56], "600 K": [608, 413, 232, 92], "900 K": [373, 475, 288, 116]}, "second": {"300 K": [449, 259, 112, 37], "600 K": [570, 380, 202, 92], "900 K": [-30, 442, 275, 138]}, "third": {"300 K": [472, 285, 137, 45], "600 K": [601, 411, 228, 92], "900 K": [-42, 460, 291, 131]}}, "conductivity_over_relaxation_time_1e18_per_ohm_m_s": {"300 K": [0.051, 0.5, 4.7, 32], "600 K": [0.043, 0.42, 4.0, 30], "900 K": [0.067, 0.36, 3.4, 28]}, "conductivity_over_relaxation_time_by_axis_1e18_per_ohm_m_s": {"best conducting": {"300 K": [0.1, 1.0, 9.6, 73], "600 K": [0.089, 0.88, 8.5, 67], "900 K": [0.12, 0.76, 7.4, 60]}, "second": {"300 K": [0.033, 0.32, 2.6, 12], "600 K": [0.023, 0.23, 2.0, 12], "900 K": [0.046, 0.18, 1.6, 12]}, "third": {"300 K": [0.018, 0.18, 1.8, 12], "600 K": [0.016, 0.16, 1.6, 11], "900 K": [0.038, 0.14, 1.3, 11]}}, "undoped_seebeck_coefficient_microvolt_per_K": {"600 K": -338, "900 K": -236}, "undoped_seebeck_coefficient_with_scattering_by_density_of_states_microvolt_per_K": {"600 K": -580, "900 K": -382}, "undoped_seebeck_coefficient_by_axis_microvolt_per_K": {"best conducting": {"600 K": -130, "900 K": -80}, "second": {"600 K": -486, "900 K": -357}, "third": {"600 K": -498, "900 K": -360}}, "undoped_conductivity_over_relaxation_time_1e18_per_ohm_m_s": {"600 K": 0.0042, "900 K": 0.079}, "undoped_conductivity_over_relaxation_time_by_axis_1e18_per_ohm_m_s": {"best conducting": {"600 K": 0.0054, "900 K": 0.1}, "second": {"600 K": 0.004, "900 K": 0.071}, "third": {"600 K": 0.0033, "900 K": 0.061}}, "undoped_carriers_of_each_sign_per_cm3": {"600 K": 2.1e+16, "900 K": 4.7e+17}, "fermi_level_below_the_valence_band_top_eV": {"300 K": [-0.07, 0.0, 0.09, 0.26], "600 K": [-0.21, -0.09, 0.04, 0.24], "900 K": [-0.38, -0.21, -0.02, 0.22]}, "conductivity_mass_in_electron_masses": {"300 K": [0.55, 0.56, 0.61, 0.88], "600 K": [0.66, 0.66, 0.7, 0.93], "900 K": [0.79, 0.79, 0.82, 1.0]}, "seebeck_mass_in_electron_masses": {"300 K": [0.82, 0.85, 1.1, 1.8], "600 K": [1.2, 1.2, 1.3, 1.6], "900 K": [1.4, 1.4, 1.4, 1.5]}, "highest_power_factor_over_relaxation_time_1e10_W_per_m_K2_s": {"300 K": 9.8, "600 K": 28, "900 K": 43}, "doping_at_that_power_factor_per_cm3": {"300 K": 6e+20, "600 K": 5e+20, "900 K": 6e+20}, "seebeck_coefficient_at_that_power_factor_microvolt_per_K": {"300 K": 67, "600 K": 126, "900 K": 155}, "with_a_coefficient_of_at_least_100_microvolt_per_K": {"highest_power_factor_over_relaxation_time_1e10_W_per_m_K2_s": {"300 K": 8.8}, "doping_at_that_power_factor_per_cm3": {"300 K": 2e+20}, "seebeck_coefficient_at_that_power_factor_microvolt_per_K": {"300 K": 101}}, "gap_of_these_bands_eV": 0.69}, "ground_state": {"method": "r²SCAN+rVV10", "program": "dft", "energy_above_hull_meV_per_atom": 63, "magnetic_order": "none"}, "notes_on_the_results": {"notes": ["The undoped crystal's own electrons and holes change the coefficient by 10 μV/K or more up to 10¹⁹ per cm³ at 900 K, and the second set's often at heavier doping and lower temperature too. Those values hang on the gap, and on giving electrons and holes the same relaxation time. r²SCAN usually makes a gap too narrow. HSE06 gives these bands a gap of 1.13 eV.", "The bands have a gap of 0.69 eV, against a gap of 0.75 eV without spin–orbit coupling.", "Within 0.3 eV of their top, the valence bands have maxima at a point near k = (1, 0, −0.43) (2 valleys, in one spin–orbit branch) and at Γ (one valley, 0.06 eV lower). Here k is in the reciprocal axes of the conventional cell. Valleys with a barrier of under 15 meV between them count as one. Where the coupling parts the spins, a valley that is named for a point may lie beside it.", "The undoped values hang on the gap, and the coefficient above all on the assumption that electrons and holes have the same relaxation time. At 600 K they hold only for a perfect crystal, since a real one's defects can outnumber so few carriers. At 300 K the gap is too wide for the sums to give them.", "The highest power factor is sought among the dopings of 10¹⁷ to 10²¹ per cm³ that give the coefficient the carriers' own sign, and leave the Fermi level within 0.5 eV of the gap. At 300 K its coefficient is under 100 μV/K in size, so the carriers' own conduction of heat would leave a poor thermoelectric."]}, "run_times": {"this_property": ["r²SCAN single point, 2 runs (8 atoms): 10 s (45 k-points) and 25 s (180 k-points) on 4 vCPUs (AMD EPYC).", "r²SCAN single point with band energies (8 atoms, 100 k-points, bands at 178 k-points): 18 s on 16 vCPUs (AMD EPYC).", "r²SCAN single point with band energies (8 atoms, 100 k-points, bands at 22 k-points): 17 s on 4 vCPUs (AMD EPYC).", "r²SCAN+SOC single point with band energies, 4 runs (8 atoms, 80 k-points): from 19 s (bands at 18 k-points) to 52 s (bands at 150 k-points) on 16 vCPUs (AMD EPYC), summing to 2.5 min.", "BoltzTraP2, band interpolation and Boltzmann transport (8 atoms, 10 bands, 318 irreducible k-points): 20 s on 4 vCPUs (AMD EPYC).", "BoltzTraP2, band interpolation and search for valleys (8 atoms, 10 bands, 318 irreducible k-points): 17 s on 4 vCPUs (AMD EPYC).", "Together these used 52 vCPU-minutes."]}}